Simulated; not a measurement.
{"property": "core-level binding energies and their shifts (XPS)", "surface": "hydroxylated monoclinic ZrO₂(-111), with 4.5 bridging OH per nm²", "species": "What this step leaves on the surface.", "step": "First ligand exchange, on hydroxylated monoclinic ZrO₂(-111), with 4.5 bridging OH per nm²: BCl₃ binds at O–H and loses Cl as HCl", "equation": "O–H* + BCl₃ → O–BCl₂* + HCl", "notation": "A star marks what is bound to the surface.", "molecules": ["BCl₃, boron trichloride", "HCl, hydrogen chloride"], "structure_from": "r²SCAN+rVV10 in our DFT code relaxed it, after a search with a learned potential. In that functional the step's energy is -2.38 eV, where a negative one is downhill. That doesn't show that the step occurs, and the product may have lower forms.", "series": ["Core levels after a step on several surfaces: BCl₃ binds at X–H and loses Cl as HCl, changing the surface", "Core levels after a step on hydroxylated monoclinic ZrO₂(-111), with 4.5 bridging OH per nm²: MCl₃ binds at O–H and loses Cl as HCl, changing the central atom M"], "slab": "The slab was cut from the bulk crystal, with 3 trilayers, of which the lowest is held. Water was split on it, at places that were sought with the learned potential PET-MAD and ranked in r²SCAN+rVV10. Its back has the same ending, which is held too. Here its cell has 78 O, 36 Zr, 11 H, B and 2 Cl in all, on 1.33 nm², which makes 0.75 of the added species per nm². Every OH bridges two Zr, whereas half of those on the like face of HfO₂ are terminal, so the two differ in their sites as well as their cation.", "definition": "A binding energy is the energy that takes one electron out of that atom's core shell, with the other electrons relaxed and the nuclei held, as in the main line of an X-ray photoelectron spectrum (XPS). It counts from the clean face's vacuum level, with the substrate's own lines held where they are on the clean face, as spectra are aligned in practice. A measured spectrum counts from the sample's Fermi level, and so lies several eV lower, so it's the distances between the lines here, the substrate's included, that compare with one. A shift is this line less the other, so that a positive one is a higher binding energy. Its initial-state part is the change in the depth of the shell's Kohn–Sham level without a hole, and its final-state part is the rest, which is negative where the hole is better screened. Satellites, multiplets and vibrations are left out.", "method": "Plane-wave PAW DFT in VASP 6.6.1, in r²SCAN, HSE06 and PBEsol, all on that one structure, with a cutoff of 450 eV, real-space projectors, Gaussian smearing of 0.05 eV, the Γ point, and the Coulomb kernel cut off across the vacuum. The PAW files are O, Zr_sv, H, B and Cl_GW. Each energy is the difference of two self-consistent total energies, with and without the hole (ΔSCF). The hole is spherical and has no spin, and the rest of the core is frozen. The runs have no spin. The electron leaves the slab. Our own classical correction turns the thin slab, with a hole in every cell, into a thick solid with one hole. It treats the hole as a charge in a layered dielectric (after Komsa and Pasquarello, Phys. Rev. Lett. 110, 095505, 2013), whose permittivity is the slab's own answer to a field in r²SCAN. With a hole the bands' fillings are held, with few or no empty bands, so VASP's warnings of too few bands and of their order are expected. The energy is minimised until a step gains under 3 meV, or for at most 16 steps (twice, if those still gain over 30), in PBEsol from the ground state's orbitals, and then in each other functional from the last one's. That aims at the state which grows out of the ground state, though where the hole pulls an empty level down, electrons can drift into it. Charges are Bader's, from critic2, and count the hole's own. They're only a rough guide to a shift, since a hole makes its atom's basin swell, and the border between two atoms of one element moves easily. So a species' gain of Bader electrons overstates what the hole draws from the slab, most of all where its atom is bonded to the surface. A bond here is a distance within about 0.4 Å of the sum of two covalent radii.", "scale": "The calculation gives only differences, so each functional is made to match one measured line of each element, which no shift depends on: B 1s at 199.98 eV in BCl3 gas (as given by Beach, 1985); Cl 2p3/2 at 207.39 eV in HCl gas (as given by Beach, 1985); Zr 3d5/2 at 178.8 eV from the Fermi level in zirconium (as given by the X-Ray Data Booklet), with HSE06 made to match r²SCAN on ZrCl4 gas instead; O 1s at 539.9 eV in H2O gas (as given by Ozaki et al., 2016). ", "known_errors": "Our lab check was on OH, water and small molecules on oxides, half of them on TiO₂. r²SCAN missed 14 measured shifts between two lines of one element in one sample by 0.30 eV on average, or 11% of their mean size (HSE06 by 0.31 eV and PBEsol by 0.29 eV), and by 1.1 at most, and had the right sign in 14 of the 14 of 0.2 eV or more. It missed 4 distances between lines of unlike elements by 0.34 eV on average, or 0.16% (HSE06 by 0.26 eV and PBEsol by 0.53 eV), and by 0.5 at most. That met our own marks. It had no case like this one, with such a species on this sort of substrate, so these values' errors may be larger. A transition metal's own line in a compound is less sure: r²SCAN missed 6 measured shifts of Ti, Cr, Fe and Co between gases by 0.45 eV on average, or 18% (HSE06 by 0.30 eV). The scale of Zr is set in a metallic crystal, and carries over to other materials less well. On such scales r²SCAN's binding energies of gases were off from measurements by -0.1 to +0.1 eV for Sn, -1.2 to -0.3 eV for Ti, -1.1 to -0.3 eV for Cr, +0.3 to +0.4 eV for Fe and +0.2 to +0.9 eV for Co (at most 0.3%), and no other element was tested. A distance between such a line and another element's has that error too, and shifts between like compounds should be surer. On the molecules by which we chose the PAW files, r²SCAN's shifts differed on average from those of all-electron PySCF, whose whole core relaxes, by 0.10 eV for B (3%; 5 molecules; 0.12 eV in the final-state part alone), 0.09 eV for Cl (3%; 7 molecules; 0.03 eV in the final-state part alone), 0.05 eV for Zr (2%; 4 molecules; 0.05 eV in the final-state part alone) and 0.03 eV for O (2%; 8 molecules; 0.05 eV in the final-state part alone). In tests on a few insulators and semiconductors, a line moved by 0.03 eV on average and 0.16 at most with the holes twice as far apart, at the same coverage (21 holes, in PBEsol); by 0.03 eV on average and 0.10 at most with a thicker slab (9 holes, in PBEsol); by 0.01 eV on average and 0.08 at most with a finer k-mesh (15 holes, in PBEsol); by 0.03 eV on average and 0.13 at most with a cutoff of 600 eV and exact projectors (9 holes, in r²SCAN). Between our thin slabs of one compound, the distance of the substrate's own lines from each other varies by up to about 0.4 eV (0.7 in SrTiO₃). No shift of a surface species from a free molecule was checked against measurements, and such a one also has the error of the face's vacuum level. The lines are for this coverage, and include the field of the species in the other cells. In three PBEsol tests outside metals, a quarter of the coverage moved a line by 0.14 to 0.37 eV, or 14 to 27% of the species' change to the vacuum level. A line also depends on its structure: bonds 0.02 Å shorter moved one molecule's Hf 4f by 0.22 eV.", "doubts_on_the_structure": ["Each line's atom is described by its bonds in the structure that was used."], "substrate": {"about": "Its own lines are of a hole on one atom near the clean slab's middle, which is only 5 Å under its outermost atoms, moved by their initial-state shifts to the mean of that element's atoms there.", "binding_energy_eV": {"Zr 3d5/2": {"r²SCAN": 186.1, "HSE06": 186.12, "PBEsol": 185.78}, "O 1s": {"r²SCAN": 534.66, "HSE06": 534.63, "PBEsol": 534.83}}, "standard_deviation_of_those_atoms'_levels_in_r²SCAN_eV": {"Zr": 0.05, "O": 0.22}, "electronic_permittivity_in_the_slab's_middle_in_r²SCAN": 4.9, "change_of_the_vacuum_level_from_the_clean_face's_in_r²SCAN_eV": 0.67}, "lines": [{"line": "B 1s", "atom": "B1", "which_is": "B in BCl2, bonded to 2 Cl, and to 2 O of the surface", "atoms_like_it_with_itself": 1, "bond_lengths_ang": {"Cl": [1.93, 2.04], "surface O": [1.36, 1.44]}, "height_over_the_clean_face's_outermost_heavy_atom_ang": 0.3, "binding_energy_eV": {"r²SCAN": 196.91, "HSE06": 196.88, "PBEsol": 196.94}, "shifts": [{"from": "free BCl3's B bonded to 3 Cl", "eV": {"r²SCAN": -3.07, "HSE06": -3.1, "PBEsol": -3.04}, "initial-state_part_in_r²SCAN_eV": -1.83, "final-state_part_in_r²SCAN_eV": -1.24}], "in_r²SCAN": {"bader_charge_without_and_with_the_hole_e": [2.21, 1.48], "species'_gain_of_bader_electrons_with_the_hole": 0.86, "correction_for_the_hole's_images_already_included_eV": 2.44}}, {"line": "Cl 2p3/2", "atom": "Cl2", "which_is": "Cl in BCl2, bonded to B, and to Zr of the surface", "atoms_like_it_with_itself": 2, "bond_lengths_ang": {"B": [2.04], "surface Zr": [2.69]}, "height_over_the_clean_face's_outermost_heavy_atom_ang": 1.2, "binding_energy_eV": {"r²SCAN": 203.64, "HSE06": 203.66, "PBEsol": 203.7}, "shifts": [{"from": "free BCl3's Cl bonded to B", "eV": {"r²SCAN": -3.23, "HSE06": -3.23, "PBEsol": -3.17}, "initial-state_part_in_r²SCAN_eV": -1.48, "final-state_part_in_r²SCAN_eV": -1.75}], "in_r²SCAN": {"bader_charge_without_and_with_the_hole_e": [-0.69, 0.03], "species'_gain_of_bader_electrons_with_the_hole": 0.25, "correction_for_the_hole's_images_already_included_eV": 2.53}}, {"line": "Zr 3d5/2", "atom": "Zr3", "which_is": "surface Zr bonded to 6 O, and to Cl of the species", "atoms_like_it_with_itself": 2, "bond_lengths_ang": {"O": [2.01, 2.07, 2.08, 2.13, 2.26, 2.3], "species Cl": [2.85]}, "height_over_the_clean_face's_outermost_heavy_atom_ang": -1.6, "binding_energy_eV": {"r²SCAN": 186.18, "HSE06": 186.2, "PBEsol": 185.86}, "shifts": [{"from": "the substrate's own line", "eV": {"r²SCAN": 0.07, "HSE06": 0.07, "PBEsol": 0.07}, "initial-state_part_in_r²SCAN_eV": -0.02, "final-state_part_in_r²SCAN_eV": 0.09}], "in_r²SCAN": {"bader_charge_without_and_with_the_hole_e": [2.63, 2.68], "range_of_the_like_atoms'_initial-state_shifts_from_this_one_eV": [0.0, 0.25], "correction_for_the_hole's_images_already_included_eV": 2.21}}, {"line": "O 1s", "atom": "O4", "which_is": "surface O bonded to 3 Zr, and to B of the species", "atoms_like_it_with_itself": 1, "bond_lengths_ang": {"Zr": [2.26, 2.28, 2.37], "species B": [1.44]}, "height_over_the_clean_face's_outermost_heavy_atom_ang": -1.0, "binding_energy_eV": {"r²SCAN": 535.62, "HSE06": 535.66, "PBEsol": 535.74}, "shifts": [{"from": "the substrate's own line", "eV": {"r²SCAN": 0.96, "HSE06": 1.02, "PBEsol": 0.91}, "initial-state_part_in_r²SCAN_eV": 0.39, "final-state_part_in_r²SCAN_eV": 0.57}], "in_r²SCAN": {"bader_charge_without_and_with_the_hole_e": [-1.51, -0.91], "correction_for_the_hole's_images_already_included_eV": 2.32}}, {"line": "O 1s", "atom": "O5", "which_is": "surface O bonded to Zr, and to B of the species", "atoms_like_it_with_itself": 1, "bond_lengths_ang": {"Zr": [2.07], "species B": [1.36]}, "hydrogen_bonds": ["accepted from O, 2.27 Å from the H"], "height_over_the_clean_face's_outermost_heavy_atom_ang": 0.3, "binding_energy_eV": {"r²SCAN": 534.86, "HSE06": 534.84, "PBEsol": 534.99}, "shifts": [{"from": "the substrate's own line", "eV": {"r²SCAN": 0.2, "HSE06": 0.2, "PBEsol": 0.16}, "initial-state_part_in_r²SCAN_eV": -0.54, "final-state_part_in_r²SCAN_eV": 0.74}], "in_r²SCAN": {"bader_charge_without_and_with_the_hole_e": [-1.47, -0.86], "correction_for_the_hole's_images_already_included_eV": 2.4}}], "agreement_of_the_functionals": {"shifts_whose_sign_they_agree_on": 4, "shifts_whose_sign_they_disagree_on": 0, "other_shifts_within_0.1_eV_of_zero_in_one_or_more": 1, "their_mean_span": "0.06 eV, or 4% of the shifts' mean size"}, "clean_face's_top_atoms'_binding_energies_in_r²SCAN_eV": ["O bonded to H and 2 Zr, 0.0 Å deep: 535.68", "O bonded to H and 2 Zr, 0.3 Å deep: 536.22", "Zr bonded to 7 O, 1.2 Å deep: 186.55", "O bonded to 3 Zr, 1.2 Å deep: 534.07", "Zr bonded to 6 O, 1.7 Å deep: 185.88", "O bonded to 4 Zr, 2.6 Å deep: 534.58", "Zr bonded to 7 O, 2.0 Å deep: 186.24", "O bonded to 3 Zr, 1.8 Å deep: 534.34", "O bonded to 3 Zr, 2.8 Å deep: 534.17"], "structure": {"about": "In Å, with z along the outward normal. The atoms with lines are numbered, and the rest of the species and the slab's nearest atoms follow.", "cell_ang": [[11.97, 0.0, 0.0], [-4.981, 11.115, 0.0], [0.0, 0.0, 22.0]], "atoms": ["B1 0.00 0.00 0.00", "Cl2 0.66 1.71 0.91", "Zr3 1.01 -2.05 -1.91", "O4 0.59 0.09 -1.32", "O5 -1.36 -0.03 -0.03", "Cl 0.91 -1.46 0.88", "O 0.96 -2.36 -3.89", "Zr -1.64 0.47 -2.02", "O -0.29 -3.53 -1.29", "O 2.97 -1.38 -2.06", "O 2.20 -3.78 -1.60", "H -2.63 -1.90 -0.15", "Zr 1.53 2.14 -1.60", "O -1.08 -1.48 -2.66", "O -0.32 2.06 -2.82", "H 3.05 0.68 0.18", "O -3.57 -0.12 -1.82", "O 3.22 1.10 -0.67", "O 2.51 1.28 -3.16", "O 0.40 3.93 -1.26", "O -3.17 -2.56 -0.62", "O -2.67 2.31 -1.83", "Zr 4.15 -3.18 -2.02", "Zr 0.69 -5.42 -1.57", "Zr -0.81 -1.40 -4.77", "Zr -2.10 -3.47 -2.32", "O 0.50 0.18 -4.90"]}, "run_times": ["the ground state of a slab in VASP, in PBEsol and then r²SCAN and then HSE06, with its answer to a field (128 atoms): 2,774 s on 16 vCPUs (AMD EPYC).", "a core hole of a slab in VASP, in PBEsol and then r²SCAN and then HSE06, 5 runs (128 atoms): 1,736 to 2,501 s each on 16 vCPUs (AMD EPYC, Intel Xeon)."]}